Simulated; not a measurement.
{"formula": "Cs", "space_group": "Im-3m", "property": "relaxed structure and ground state", "method": {"name": "revPBE+D3", "program": "dft", "in_general": "The crystal is relaxed with density functional theory in a plane-wave PAW code, using revPBE+D3, with spin. That is revPBE, a GGA functional, with the D3(BJ) correction for dispersion forces. DFT starts from a learned potential's guess (PET-MAD or PET-OMat) where that lies near the starting structure, and from the starting structure too where the guess goes far. A few collinear magnetic orders are tried wherever a moment survives, and the relaxation keeps the starting symmetry unless such an order lowers it. All this is at 0 K, for perfectly ordered crystals, without zero-point energy, spin–orbit coupling or a Hubbard U."}, "structure": {"cell": {"a": 6.178}, "sites": [["Cs", "2a", 0, 0, 0]], "relaxed_in": "revPBE+D3", "starting_structure": "a measured one from the Crystallography Open Database", "before_relaxation": {"space_group": "Im-3m", "cell": {"a": 6.067}, "sites": [["Cs", "2a", 0, 0, 0]]}}, "values": {"volume_Å3_per_atom": 117.91, "density_g_per_cm3": 1.87, "formation_energy_eV_per_atom": 0.0, "band_gap_eV": 0.0, "magnetic_order": "none"}, "measured": ["Measured at 78 K: a = 6.067 Å (Barrett, Acta Crystallographica, 1956; COD 9011011). The relaxed volume is 5.6% larger."], "notes_on_the_results": {"notes": ["Relaxed Cs: space group Im-3m, 1 atom in the primitive cell, 117.91 Å³ per atom, 1.87 g/cm³", "Neighbours: Cs has 8 Cs at 5.35 Å [cube].", "Formation energy: 0.000 eV per atom, from bcc Cs (space group Im-3m).", "Magnetism: no moments survive from a start with parallel spins. The first, coarse run had moments, which died in the relaxation.", "Band gap (revPBE+D3): none, so it is a metal. The density of states at the Fermi level, averaged over about 0.1 eV, is 1.34 per eV per atom."]}, "run_times": {"this_calculation": ["revPBE+D3 single point (1 atom, 5×5×5 k-mesh, spin-polarised): 4 s on 4 vCPUs (AMD EPYC).", "revPBE+D3 relaxation, 2 runs (1 atom, 4 steps): 9 s (13×13×13 k-mesh) and 10 s (10×10×10 k-mesh, spin-polarised) on 4 vCPUs (AMD EPYC).", "revPBE+D3 single point with band energies (1 atom, 8×8×8 k-mesh, bands at 72 k-points): 5 s on 4 vCPUs (AMD EPYC).", "s-dftd3, D3 dispersion energies at several volumes (1 atom): 1 s on 4 vCPUs (AMD EPYC).", "Together these used 1.9 vCPU-minutes."]}}